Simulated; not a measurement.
{"formula": "Na5MnO4", "space_group": "Pmn2_1", "property": "Bader charges", "method": {"name": "r²SCAN+U (U = 1.7 eV on Mn), with Bader's analysis of the density", "program": "our DFT code", "known_error": "In our tests on over 100 crystals, our DFT code's and VASP's mean charges of an element differed by 0.01 e in the median, and by about 0.3 e at most, in perchlorates, where our DFT code's match a calculation with all the electrons."}, "notes": ["A Bader charge is not an oxidation state: in a salt it's usually smaller, and in an alloy it also counts how the atoms share the space.", "Our own script averages the atoms' charges, and gives any maximum of the density on a bond between two like atoms of a non-metal or metalloid to those atoms.", "The remaining notes are on the crystal's structure and ground state.", "In our tests on oxides, the gap in r²SCAN with a U missed measured ones by 0.5 eV on average, and was about as often too wide as too narrow.", "r²SCAN+U can choose the wrong magnetic order, or give one to a crystal that really has none."], "structure": {"cell": {"a": 7.74, "b": 5.981, "c": 5.775}, "sites": [["Na", "2a", 0, 0.1779, 0], ["Na", "4b", 0.1781, 0.5715, 0.3024], ["Na", "4b", 0.1988, 0.1063, 0.4922], ["Mn", "2a", 0, 0.6728, 0.7441], ["O", "2a", 0, 0.3744, 0.6226], ["O", "2a", 0, 0.7865, 0.0504], ["O", "4b", 0.2253, 0.7567, 0.6446]], "relaxed_in": "r²SCAN+U (U = 1.7 eV on Mn)", "starting_structure": "a calculated one from the Materials Project"}, "values": {"mean_charges_e": {"Na": 0.84, "Mn": 1.59, "O": -1.45}, "mean_basin_volumes_Å3": {"Na": 8.9, "Mn": 11.3, "O": 19.4}}, "ground_state": {"method": "r²SCAN+U", "program": "our DFT code", "energy_above_hull_meV_per_atom": 21, "magnetic_order": "antiferromagnetic"}, "run_times": {"this_property": ["Our DFT code, r²SCAN+U single point with Bader charges (40 atoms, 80 k-points, spin-polarised): 61 s on 16 vCPUs (AMD EPYC)."]}}